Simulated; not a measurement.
{"formula": "HfZr3N4", "space_group": "R-3m", "property": "surface energy and work function", "of": {"face": "(1 0 -1 1)", "terminations": ["N, with Zr at 0.34 Å and Hf at 1.04 Å beneath it as cut", "N, with Zr at 1.05 Å, N at 1.40 Å and Zr at 1.74 Å beneath it as cut"]}, "method": {"name": "r²SCAN on a slab", "program": "dft", "known_error": "In our r²SCAN tests, work functions were 0.2 eV too low on average and up to 0.7 (37 faces of 16 crystals), and five elements' mean surface energies within 21% of measurement; compounds' are untested."}, "notes": ["The surface stress is rough: in our test on one face of a metal, it went from 0.8 to 1.9 N/m with the mesh and the thickness.", "The cut isn't flat, but goes round some atoms.", "The cut breaks 26.3 Zr–N (2.28 to 2.32 Å), 26.3 Zr–Zr (3.23 to 3.24 Å), 5.8 Hf–Hf (3.23 Å), 5.8 Hf–N (2.25 Å) and 5.8 Hf–Zr (3.23 Å) bonds per nm², for the two new faces together.", "The slab's two sides differ, so its energy and stress are their means, and any pair of numbers is in the order of the terminations.", "The slab is bare and stoichiometric. A learned potential (PET-OMat) chose its cut and starting positions, from which r²SCAN relaxed it, with its middle held. A reconstruction may have been missed, and no other thickness was tried.", "The values leave out spin–orbit coupling."], "structure": {"cell": {"a": 3.231, "c": 31.705}, "sites": [["Hf", "3a", 0, 0, 0], ["Zr", "3b", 0, 0, 0.5], ["Zr", "6c", 0, 0, 0.2501], ["N", "6c", 0, 0, 0.1249], ["N", "6c", 0, 0, 0.3733]], "relaxed_in": "r²SCAN", "starting_structure": "a calculated one from the Alexandria database", "slab": {"atoms": 32, "thickness_A": 11.1, "surface_cell": {"a": 3.23, "b": 10.73, "gamma": 98.7}}}, "values": {"mean_surface_energy_J_per_m2": 2.58, "work_function_eV": [3.97, 4.04], "mean_tensile_surface_stress_averaged_over_directions_N_per_m": 0.0, "outer_atoms_move_out_from_slab_middle_A": [{"N": -0.28}, {"N": -0.3}]}, "ground_state": {"method": "r²SCAN", "program": "dft", "energy_above_hull_meV_per_atom": 33, "magnetic_order": "none"}, "notes_on_the_results": {"notes": ["Another cut of this face gives 2.61 J/m², as the mean of its two sides.", "Another cut of this face gives 2.6 J/m²."]}, "run_times": {"this_property": ["The learned potential PET-OMat, first guess at the structure, which DFT may not use (8 atoms): 9 s on 4 vCPUs (AMD EPYC).", "The learned potential PET-OMat, screening and relaxations of candidate slabs, 3 runs (at most 112 atoms): from 24 s (1 face) to 3.8 min (14 faces) on 16 vCPUs (AMD EPYC), summing to 5.0 min.", "r²SCAN relaxation in a fixed cell (40 atoms, 36 k-points, cell with vacuum, 8 steps): 38 s on 16 vCPUs (AMD EPYC).", "r²SCAN single point, 2 runs: 2.1 min (8 atoms, 2,465 k-points) and 2.2 min (40 atoms, 85 k-points, cell with vacuum) on 4 vCPUs (Intel Xeon 6975P-C).", "r²SCAN relaxation in a fixed cell, 5 runs (cell with vacuum): from 18 s (16 atoms, 84 k-points, 5 steps) to 3.1 min (64 atoms, 24 k-points, 7 steps) on 16 vCPUs (AMD EPYC), summing to 8.0 min.", "r²SCAN single point, 8 runs: from 18 s (16 atoms, 170 k-points, cell with vacuum) to 3.6 min (64 atoms, 54 k-points, cell with vacuum) on 16 vCPUs (AMD EPYC), summing to 10 min.", "Together these used 6.6 vCPU-hours.", "These runs were for 6 cuts of its faces together."]}}